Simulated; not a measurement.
{"formula": "LaCrO3", "space_group": "Pnma", "property": "surface energy and band edges", "of": {"face": "(0 0 1)", "termination": "2 O, with O at 0.85 Å beneath it as cut"}, "method": {"name": "r²SCAN+U (U = 1 eV on Cr) on a slab, with HSE06 for the band edges that are marked so", "program": "dft", "known_error": "Magnets with a gap are untested, and on ten faces of other crystals ionisation energies were on average 0.8 eV too low in r²SCAN and 0.4 eV off in HSE06, and up to 1.7 and 1.1 too low. No slab in those tests had a U."}, "notes": ["The slab was started in the crystal's magnetic order, and no other was tried at the face.", "The band edges are the crystal's own, and leave out the face's states in the gap.", "The moments are sizes, for each element's outermost atoms, however deep those lie. Each is within a sphere whose radius is about 0.4 of its atom's shortest bond, so a change in that bond at the face changes the value by that alone.", "The cut breaks 14.0 La–O (2.42 to 2.64 Å) and 9.4 Cr–O (1.98 Å) bonds per nm², for the two new faces together.", "With a U, the d or f electrons at a face may have several states, and no other was sought.", "The slab is bare and stoichiometric. A learned potential (PET-OMat) chose its cut and starting positions, from which r²SCAN+U relaxed it, with its middle held. A reconstruction may have been missed.", "The remaining notes are on the crystal's structure and ground state.", "In our tests on oxides, the gap in r²SCAN with a U missed measured ones by 0.5 eV on average, and was about as often too wide as too narrow.", "r²SCAN+U can choose the wrong magnetic order, or give one to a crystal that really has none."], "caution": "Some of these results are doubtful; see the notes after them.", "structure": {"cell": {"a": 5.498, "b": 7.776, "c": 5.518}, "sites": [["La", "4c", 0.0242, 0.25, 0.4949], ["Cr", "4a", 0, 0, 0], ["O", "4c", 0.4902, 0.25, 0.5687], ["O", "8d", 0.222, 0.5366, 0.7223]], "relaxed_in": "r²SCAN+U (U = 1 eV on Cr)", "starting_structure": "a measured one from the Crystallography Open Database", "slab": {"atoms": 60, "thickness_A": 16.6, "surface_cell": {"a": 5.5, "b": 7.78, "gamma": 90.0}}}, "values": {"surface_energy_J_per_m2": 1.62, "ionisation_energy_eV": 5.26, "electron_affinity_eV": 2.34, "ionisation_energy_hse06_eV": 6.12, "electron_affinity_hse06_eV": 1.71, "gap_at_face_eV": 2.12, "filled_surface_states_above_valence_top_eV": 0.12, "empty_surface_states_below_conduction_bottom_eV": 0.68, "tensile_surface_stress_averaged_over_directions_N_per_m": 1.0, "outer_atoms_move_out_from_slab_middle_A": {"O": -0.28}, "moment_within_spheres_of_topmost_atoms_μB": {"Cr": 2.26}, "their_moment_within_spheres_in_the_crystal_μB": {"Cr": 2.37}}, "ground_state": {"method": "r²SCAN+U", "program": "dft", "energy_above_hull_meV_per_atom": 0, "magnetic_order": "antiferromagnetic"}, "notes_on_the_results": {"notes": ["The surface stress isn't converged with thickness: a thinner slab gives 0.8 N/m."]}, "run_times": {"this_property": ["The learned potential PET-OMat, first guess at the structure, which DFT may not use (20 atoms): 9 s on 4 vCPUs (Intel Xeon).", "The learned potential PET-OMat, screening and relaxations of candidate slabs, 3 runs (at most 96 atoms): from 86 s (1 face) to 4.2 min (12 faces) on 16 vCPUs, summing to 7.1 min.", "r²SCAN+U relaxation in a fixed cell, 6 runs (spin-polarised, cell with vacuum): from 41 s (40 atoms, 9 k-points, 5 steps) to 4.2 min (120 atoms, 6 k-points, 7 steps) on 16 vCPUs (AMD EPYC), summing to 10 min.", "r²SCAN+U single point, 11 runs (spin-polarised): from 14 s (20 atoms, 60 k-points) to 2.1 min (120 atoms, 6 k-points, cell with vacuum) on 16 vCPUs (AMD EPYC), summing to 8.9 min.", "r²SCAN+U single point (20 atoms, 54 k-points, spin-polarised): 42 s on 4 vCPUs (AMD EPYC).", "r²SCAN+U single point with band energies, 3 runs (spin-polarised, cell with vacuum): from 2.5 min (60 atoms, 12 k-points, bands at 22 k-points) to 5.7 min (120 atoms, 6 k-points, bands at 17 k-points) on 16 vCPUs (AMD EPYC), summing to 11 min.", "r²SCAN+U single point with band energies (20 atoms, 32 k-points, bands at 1 k-point, spin-polarised): 21 s on 4 vCPUs (AMD EPYC).", "HSE06 single point with band energies (20 atoms, 32 k-points, bands at 3 k-points, spin-polarised): 66 s on 16 vCPUs (AMD EPYC).", "HSE06 single point, 3 runs (spin-polarised, cell with vacuum): from 2.5 min (40 atoms, 6 k-points) to 6.8 min (80 atoms, 4 k-points) on 16 vCPUs (AMD EPYC), summing to 12 min.", "Together these used 13 vCPU-hours.", "These runs were for 3 cuts of its faces together."]}}